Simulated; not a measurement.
{"material": "amorphous SiO₂/largely crystalline HfO₂ with an oxide layer of Ca, at 3.6×10¹⁴ cations/cm²", "family": "thinner and thicker dipole layers between amorphous silica and largely crystalline hafnia", "design": {"dopant": "Ca", "codopant": null, "share": 50, "cations": 4}, "added_cations_1e14_per_cm2": {"Ca": 3.63}, "method": "Learned potentials made this structure. NEP89 quenched the two films, and PET-MAD relaxed them, and then, with every mass set to 25 u, melted the middle of the stack at 5000 K, held it at 3200 K for 4.5 ps, cooled it to 1400 K in 9 ps and then to 100 K, and relaxed it. r²SCAN at 500 eV (PAW, Γ point, dipole correction) then relaxed it for up to 12 steps, towards 0.12 eV/Å. Atoms tagged 0 stayed where the potentials put them, and those tagged 2 moved as one body. The undoped stacks' and crystalline oxides' values were calculated beforehand in the DFT code, with the same PAW files. A threshold shift is the vacuum step of a blank, which is the same stack with a layer of HfO₂, less this stack's. The blank's layer has as many cations as this one. What HSE06 adds to the blank is taken from a blank with eight. No cell was tested for whether bonds still join the silica to the hafnia.", "check_against_measurements": "At this dose the method failed its check. With La, Al and Y, mean shifts from the blank were 0.165 V off, where predicting no shift gives 0.166, though the three came out in the measured order. From the stack with no layer, which wasn't the check's zero, they were 0.05 V off. The measured values were interpolated or scaled from other doses, and the other elements and quantities are unchecked at this one. No measured shift was compared for Ca.", "limits": "There is no silicon channel, gate metal or fixed charge, and the layer was put at the interface by hand. The potentials have no explicit long-range electrostatics. PET-MAD's energies favour large dipoles more than r²SCAN's do, so it probably exaggerates differences between layers. The slab's free faces can set its gap. The melt's height is fixed by an assumed volume for each oxide, which the added thickness mostly repeats.", "note": "This is one small glass. Its step scatters from glass to glass by 0.6 to 1.2 V, depending on the layer, so only the mean of many is a prediction. A state's shares are as the DFT code divides it among the atoms, and another division would give other shares.", "zero_of_the_shifts": "The blank only adds HfO₂ to HfO₂, which should shift nothing, yet its vacuum step lies 0.21 ± 0.05 V from that of the stack with no layer, for an unknown cause. So the zero of these shifts is unsure by about that much, and those from the blank were mostly more negative than the measured ones.", "threshold_shift_of_all_cells_V": {"mean": -0.455, "standard_error": 0.08, "cells": 128, "mean_from_the_stack_with_no_layer": -0.241}, "r2SCAN": {"vacuum_step_hafnia_less_silica_eV": 0.352, "slab_gap_eV": 3.8, "highest_filled_state_shares": {"Si": 0.02, "O": 0.95, "Hf": 0.02, "Ca": 0.01}, "lowest_empty_state_shares": {"Si": 0.22, "O": 0.68, "Hf": 0.01, "Ca": 0.09}, "threshold_shift_V": -2.215, "largest_force_left_eV_per_angstrom": 0.039, "dopants": {"Ca": {"effective_coordination_number": 4.92, "oxygen_bond_angstrom": 2.375, "share_of_its_oxygens_on_Si": 0.65, "share_of_its_oxygens_on_Hf": 0.47}}, "Si_O_Si_bridges": 45, "oxygens_on_one_Si": 7, "O_O_bonds": 0}, "structure_from_the_learned_potentials": {"cell_angstrom": [10.5, 10.5, 27.0], "elements": "Si O Si O O O O O O Si O O O O Si Si O Si O Si O O O O Si O Si Si O O Si O O Si Si Si O O O Si O Si O O O Si Si Si Si O O O O O O O O O O O Si Si O O Si O O Si O O O O Hf O O O O O O O O O O O Hf Hf Hf O Hf O O O O O Hf Hf O O Hf O Hf O O O Hf O O O O Hf Hf O O Hf O O O O Hf Hf O O Hf Hf O O Hf O O Hf O O O Hf Hf O O O Hf O Hf O Hf O Ca O O Ca O O Ca Ca", "tags": "11101010110010101110000110000110000010011010110111100110111000100001110011112122211211121222111221212222121122212221211121121112211112211221222211111111", "positions_angstrom": [[7.274, 1.098, 13.288], [10.158, 1.383, 10.089], [4.547, 10.32, 12.738], [9.895, 1.526, 5.94], [2.792, 9.566, 12.642], [2.95, 8.216, 5.218], [5.701, 1.022, 12.907], [3.954, 6.67, 8.643], [9.738, 2.914, 12.434], [9.763, 1.359, 11.699], [7.539, 0.433, 5.172], [5.524, 9.154, 5.143], [1.674, 7.355, 11.489], [8.316, 4.594, 7.584], [6.608, 8.845, 10.68], [4.426, 3.384, 8.466], [3.531, 3.202, 12.379], [6.982, 5.272, 8.27], [2.051, 2.315, 10.297], [0.412, 2.685, 6.483], [1.203, 8.597, 7.129], [1.874, 0.763, 8.107], [1.94, 2.366, 6.067], [6.368, 6.718, 7.66], [8.198, 6.12, 11.063], [10.326, 4.081, 5.918], [7.068, 9.426, 5.613], [8.041, 10.284, 8.213], [0.317, 2.795, 8.112], [5.463, 8.338, 9.626], [1.608, 0.078, 13.36], [9.375, 7.399, 7.164], [2.1, 6.208, 6.712], [9.219, 7.242, 5.546], [4.06, 9.236, 5.873], [2.875, 1.327, 6.917], [0.43, 0.41, 12.256], [3.12, 4.274, 8.137], [8.546, 5.795, 5.221], [8.469, 3.806, 13.224], [5.536, 9.228, 11.877], [1.636, 7.568, 5.94], [7.572, 7.643, 11.228], [5.764, 4.244, 8.113], [7.386, 5.518, 9.801], [3.553, 2.289, 11.085], [8.265, 1.59, 6.049], [5.147, 7.67, 8.197], [0.67, 6.884, 10.351], [4.576, 2.925, 9.987], [7.513, 9.887, 9.733], [0.289, 7.352, 5.013], [3.415, 0.221, 5.874], [9.802, 6.165, 10.823], [2.137, 1.502, 13.817], [9.588, 9.929, 7.877], [8.03, 5.089, 12.297], [3.889, 0.69, 11.312], [7.295, 2.728, 13.356], [7.849, 1.303, 7.627], [10.303, 8.498, 7.927], [2.657, 5.803, 8.187], [1.469, 5.946, 9.27], [7.112, 9.356, 7.245], [8.732, 4.411, 6.04], [4.313, 8.902, 7.424], [8.168, 8.371, 5.012], [0.986, 1.783, 9.188], [4.366, 10.126, 14.361], [0.175, 8.194, 9.468], [4.19, 2.051, 7.563], [7.878, 3.098, 5.547], [4.359, 9.98, 16.485], [4.347, 3.324, 18.186], [9.589, 8.745, 16.255], [6.182, 8.972, 16.328], [0.844, 4.31, 21.987], [2.608, 0.78, 16.385], [4.345, 4.31, 21.987], [0.845, 9.559, 21.988], [9.597, 1.901, 19.978], [2.876, 3.576, 16.126], [0.994, 6.011, 18.259], [7.845, 9.558, 21.987], [7.975, 9.987, 16.434], [4.411, 4.826, 16.807], [6.17, 7.53, 17.858], [4.346, 9.558, 21.987], [2.638, 7.475, 17.88], [6.096, 9.876, 20.168], [6.094, 1.903, 19.978], [9.596, 9.875, 20.167], [7.812, 5.992, 18.29], [7.728, 0.227, 14.536], [1.082, 4.98, 16.349], [2.595, 8.408, 21.558], [4.342, 7.118, 21.925], [5.975, 3.663, 16.203], [9.596, 3.159, 21.56], [9.727, 0.803, 16.348], [4.346, 5.743, 20.457], [7.848, 4.309, 21.988], [7.848, 7.117, 21.928], [4.347, 1.869, 21.935], [9.615, 7.375, 17.847], [2.595, 4.628, 20.169], [2.803, 6.15, 16.32], [2.612, 8.726, 16.218], [9.596, 4.623, 20.165], [6.096, 3.158, 21.561], [9.596, 8.408, 21.559], [7.766, 0.762, 18.169], [0.846, 7.117, 21.932], [4.347, 0.496, 20.462], [2.59, 7.154, 19.974], [4.377, 8.564, 18.055], [0.846, 1.868, 21.933], [0.934, 9.616, 14.462], [7.763, 4.882, 16.457], [0.876, 9.953, 16.532], [2.597, 1.906, 19.98], [4.326, 0.77, 18.32], [9.634, 2.019, 17.88], [2.596, 3.16, 21.562], [0.892, 0.802, 18.346], [7.923, 8.533, 18.092], [2.607, 2.147, 17.805], [6.097, 4.626, 20.17], [6.096, 7.152, 19.976], [6.052, 2.168, 17.776], [4.364, 6.052, 18.384], [0.683, 3.245, 17.424], [1.131, 5.341, 14.405], [7.847, 0.493, 20.46], [0.845, 5.745, 20.458], [0.854, 8.557, 18.055], [6.091, 6.148, 16.337], [7.846, 1.867, 21.93], [0.847, 0.496, 20.461], [9.654, 5.861, 16.489], [7.848, 5.743, 20.458], [9.599, 7.151, 19.976], [6.096, 8.408, 21.558], [2.597, 9.88, 20.171], [3.043, 8.962, 10.534], [8.29, 0.769, 12.008], [8.032, 3.271, 17.636], [4.238, 2.146, 14.554], [5.644, 1.094, 16.205], [8.73, 4.296, 14.715], [1.924, 7.537, 14.062], [1.469, 3.556, 13.151]]}, "structure_after_r2SCAN": {"cell_angstrom": [10.5, 10.5, 27.0], "elements": "Si O Si O O O O O O Si O O O O Si Si O Si O Si O O O O Si O Si Si O O Si O O Si Si Si O O O Si O Si O O O Si Si Si Si O O O O O O O O O O O Si Si O O Si O O Si O O O O Hf O O O O O O O O O O O Hf Hf Hf O Hf O O O O O Hf Hf O O Hf O Hf O O O Hf O O O O Hf Hf O O Hf O O O O Hf Hf O O Hf Hf O O Hf O O Hf O O O Hf Hf O O O Hf O Hf O Hf O Ca O O Ca O O Ca Ca", "tags": "11101010110010101110000110000110000010011010110111100110111000100001110011112122211211121222111221212222121122212221211121121112211112211221222211111111", "positions_angstrom": [[7.5, 1.146, 13.204], [10.264, 1.344, 10.034], [4.75, 10.428, 12.641], [9.895, 1.526, 5.94], [3.035, 9.625, 12.586], [2.95, 8.216, 5.218], [5.963, 1.089, 12.705], [3.954, 6.67, 8.643], [9.948, 2.938, 12.316], [9.951, 1.368, 11.642], [7.539, 0.433, 5.172], [5.524, 9.154, 5.143], [1.795, 7.467, 11.382], [8.316, 4.594, 7.584], [6.689, 8.823, 10.649], [4.426, 3.384, 8.466], [3.654, 3.342, 12.306], [6.982, 5.272, 8.263], [2.141, 2.367, 10.248], [0.412, 2.685, 6.483], [1.203, 8.597, 7.129], [1.874, 0.763, 8.107], [1.94, 2.366, 6.067], [6.357, 6.695, 7.605], [8.28, 6.125, 11.034], [10.326, 4.081, 5.918], [7.068, 9.426, 5.613], [8.041, 10.284, 8.213], [0.317, 2.795, 8.112], [5.547, 8.298, 9.592], [1.834, 0.148, 13.245], [9.375, 7.399, 7.164], [2.1, 6.208, 6.712], [9.219, 7.242, 5.546], [4.06, 9.236, 5.873], [2.875, 1.327, 6.917], [0.629, 0.398, 12.152], [3.12, 4.274, 8.137], [8.546, 5.795, 5.221], [8.712, 3.834, 13.144], [5.621, 9.251, 11.802], [1.636, 7.568, 5.94], [7.653, 7.641, 11.215], [5.764, 4.244, 8.113], [7.438, 5.569, 9.765], [3.633, 2.365, 11.063], [8.265, 1.59, 6.049], [5.157, 7.65, 8.18], [0.728, 6.937, 10.338], [4.668, 2.956, 9.967], [7.55, 9.892, 9.721], [0.289, 7.352, 5.013], [3.415, 0.221, 5.874], [9.887, 6.185, 10.84], [2.325, 1.596, 13.647], [9.588, 9.929, 7.877], [8.107, 5.053, 12.222], [4.017, 0.789, 11.277], [7.562, 2.761, 13.404], [7.849, 1.303, 7.627], [10.303, 8.498, 7.927], [2.657, 5.803, 8.187], [1.465, 5.955, 9.25], [7.112, 9.356, 7.245], [8.732, 4.411, 6.04], [4.313, 8.902, 7.424], [8.168, 8.371, 5.012], [1.053, 1.81, 9.17], [4.637, 10.322, 14.256], [0.146, 8.203, 9.46], [4.19, 2.051, 7.563], [7.878, 3.098, 5.547], [4.809, 10.24, 16.371], [4.816, 3.598, 17.98], [10.048, 8.984, 16.136], [6.616, 9.244, 16.2], [1.331, 4.588, 21.794], [3.068, 1.075, 16.192], [4.832, 4.588, 21.794], [1.332, 9.837, 21.794], [10.084, 2.179, 19.784], [3.336, 3.833, 15.932], [1.473, 6.266, 18.065], [8.332, 9.836, 21.793], [8.441, 10.208, 16.314], [4.889, 5.088, 16.598], [6.62, 7.781, 17.677], [4.833, 9.837, 21.794], [3.106, 7.731, 17.708], [6.583, 10.154, 19.974], [6.581, 2.181, 19.785], [10.083, 10.154, 19.973], [8.288, 6.254, 18.091], [8.049, 0.255, 14.388], [1.547, 5.221, 16.208], [3.081, 8.686, 21.365], [4.829, 7.397, 21.732], [6.475, 3.944, 16.057], [10.083, 3.437, 21.367], [10.164, 1.054, 16.151], [4.833, 6.022, 20.264], [8.334, 4.588, 21.795], [8.335, 7.395, 21.734], [4.834, 2.147, 21.741], [10.073, 7.616, 17.673], [3.082, 4.906, 19.976], [3.262, 6.426, 16.099], [3.057, 9.012, 16.098], [10.083, 4.901, 19.972], [6.583, 3.437, 21.368], [10.083, 8.686, 21.365], [8.232, 1.035, 17.978], [1.332, 7.395, 21.738], [4.834, 0.775, 20.268], [3.077, 7.432, 19.78], [4.832, 8.826, 17.918], [1.333, 2.146, 21.74], [1.248, 9.705, 14.385], [8.235, 5.144, 16.281], [1.323, 10.197, 16.415], [3.084, 2.184, 19.786], [4.799, 1.045, 18.13], [10.093, 2.274, 17.691], [3.082, 3.439, 21.369], [1.361, 1.065, 18.146], [8.375, 8.788, 17.934], [3.077, 2.417, 17.629], [6.584, 4.904, 19.976], [6.583, 7.43, 19.782], [6.524, 2.439, 17.566], [4.844, 6.313, 18.171], [1.155, 3.49, 17.242], [1.542, 5.534, 14.266], [8.334, 0.772, 20.267], [1.332, 6.024, 20.264], [1.313, 8.809, 17.918], [6.57, 6.422, 16.129], [8.332, 2.145, 21.736], [1.334, 0.774, 20.268], [10.125, 6.105, 16.291], [8.335, 6.021, 20.265], [10.086, 7.43, 19.782], [6.582, 8.687, 21.364], [3.084, 10.158, 19.977], [3.187, 9.015, 10.495], [8.471, 0.822, 11.9], [8.528, 3.539, 17.448], [4.44, 2.291, 14.423], [6.047, 1.39, 15.99], [9.184, 4.416, 14.543], [2.338, 7.685, 14.037], [1.609, 3.684, 13.115]]}, "run_times": ["melt and quench of 2 cells with the learned potential PET-MAD, 64 runs (152 atoms): 1,801 to 5,402 s each on 4 vCPUs (AMD EPYC, Intel Xeon).", "r²SCAN relaxation, 128 runs (152 atoms): 85 to 883 s each on 16 vCPUs (AMD EPYC, Intel Xeon).", "HSE06 single point, 4 runs (152 atoms): 352 to 643 s each on 16 vCPUs (AMD EPYC, Intel Xeon)."]}